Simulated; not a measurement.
{"formula": "BaNi2Ge", "space_group": "Pmmn", "property": "surface energy and work function", "of": {"face": "(0 1 0)", "termination": "Ni, with BaGe at 1.23 Å beneath it as cut"}, "method": {"name": "r²SCAN on a slab", "program": "dft", "known_error": "In our r²SCAN tests, work functions were 0.2 eV too low on average and up to 0.7 (37 faces of 16 crystals), and five elements' mean surface energies within 21% of measurement; compounds' are untested."}, "notes": ["Those differ slightly, which adds to the error of any difference between the runs, and can by itself fail a check.", "The slab has no spin, so any moment that Ni would take up at the face is left out.", "The surface stress is rough: in our test on one face of a metal, it went from 0.8 to 1.9 N/m with the mesh and the thickness.", "The cut breaks 16.2 Ba–Ni (3.41 Å), 8.1 Ba–Ge (3.72 Å), 8.1 Ni–Ge (2.40 Å) and 8.1 Ni–Ni (2.50 Å) bonds per nm², for the two new faces together.", "The slab is bare and stoichiometric. A learned potential (PET-OMat) chose its cut and starting positions, from which r²SCAN relaxed it. A reconstruction may have been missed, and no other thickness was tried."], "structure": {"origin_choice": 2, "cell": {"a": 4.128, "b": 6.658, "c": 5.968}, "sites": [["Ba", "2a", 0.25, 0.25, 0.1204], ["Ni", "4e", 0.25, 0.0655, 0.5922], ["Ge", "2b", 0.25, 0.75, 0.3979]], "relaxed_in": "r²SCAN", "starting_structure": "a calculated one from the Open Quantum Materials Database", "slab": {"atoms": 16, "thickness_A": 13.3, "surface_cell": {"a": 4.13, "b": 5.97, "gamma": 90.0}}}, "values": {"surface_energy_J_per_m2": 1.18, "work_function_eV": 3.24, "tensile_surface_stress_averaged_over_directions_N_per_m": 0.5, "outer_atoms_move_out_from_slab_middle_A": {"Ni": -0.28}}, "ground_state": {"method": "r²SCAN", "program": "dft", "energy_above_hull_meV_per_atom": 19, "magnetic_order": "none"}, "run_times": {"this_property": ["The learned potential PET-OMat, first guess at the structure, which DFT may not use (8 atoms): 9 s on 4 vCPUs (Intel Xeon).", "The learned potential PET-OMat, screening and relaxations of candidate slabs, 3 runs (at most 112 atoms): from 26 s (1 face) to 1.9 min (13 faces) on 16 vCPUs (Intel Xeon), summing to 2.8 min.", "r²SCAN relaxation in a fixed cell, 3 runs (cell with vacuum): from 20 s (16 atoms, 63 k-points, 5 steps) to 41 s (24 atoms, 54 k-points, 4 steps) on 16 vCPUs (AMD EPYC), summing to 98 s.", "r²SCAN single point (24 atoms, 126 k-points, cell with vacuum): 72 s on 16 vCPUs (AMD EPYC).", "r²SCAN single point, 5 runs: from 16 s (8 atoms, 1,386 k-points) to 35 s (24 atoms, 98 k-points, cell with vacuum) on 16 vCPUs (AMD EPYC), summing to 2.0 min.", "Together these used 2.0 vCPU-hours.", "These runs were for 3 cuts of its faces together."]}}